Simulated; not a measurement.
{"title": "A matched pair for the selective deposition of Mo: MoOF₄, with SiMe₃(NMe₂) as the inhibitor, on TiN(100) and on SiO₂", "precursor": "MoOF₄ [tetrafluorooxomolybdenum]", "inhibitor": "SiMe₃(NMe₂) [(dimethylamino)trimethylsilane]", "co-reactant": "H₂ [hydrogen]", "series": ["Selective deposition: each precursor, after SiMe₃(NMe₂) [(dimethylamino)trimethylsilane], on two surfaces. The first is bare TiN(100), and the second is amorphous SiO₂ with 4.1 OH per nm²", "Selective deposition: MoOF₄ [tetrafluorooxomolybdenum], after each inhibitor, on two surfaces. The first is bare TiN(100), and the second is amorphous SiO₂ with 4.1 OH per nm²"], "method": "Plane-wave PAW DFT, on periodic slabs. Learned potentials quenched any glass and proposed the poses and paths, and r²SCAN+rVV10 refined the lowest, so it gives the structures, bond lengths and charges. The other functionals' energies are single points on those structures, with hybrids only where the slab has a gap. A lower pose or path may exist, and only a few sorts of first reaction were searched. On a layer those were up to three sorts at what is left of the surface, and one attack on the inhibitor.", "known_errors": "Such calculations failed our test of whether they predict a measured selectivity. A kinetic rule, which we fixed beforehand, turned their energies into a call of growth on one surface, on the other, or with no selectivity. It was right for 22 of 50 published cases (44%), where always saying “no selectivity” is right for 25. Of the 25 selective cases it got 6 and had 3 backwards, and it called 9 of the other 25 selective. Where all the functionals agreed it was right for 19 of 38. On 24 further cases it got 11, as does that same guess. This tests the slabs, the energies and that rule together, and says nothing of any one energy's accuracy. The simpler comparisons of rates that are given here weren't tested themselves, and neither they nor the methods' agreement should be read as a forecast of whether or where a film grows. Each surface is one small, ideal patch, which is taken to stay as it is. A rate is that of the most reactive site that was found, however scarce, so a face with few such sites can seem as reactive as one with many. Steps, grain boundaries, dirt, later reactions, the precursor's decomposition in the gas and the growth of nuclei are left out, so a ratio of first steps' rates isn't a film's selectivity. This method's transition states missed our check against measurements: r²SCAN+rVV10 put 18 of 19, mostly of small molecules on silicon and metals, lower against the gas than experiments do, and was off by 0.38 eV on average (76% of their mean size, or 3.7 decades in a rate at 250 °C), and rev-vdW-DF2 by 0.30 eV (59%). A second check judged r²SCAN+rVV10's mean errors by pass marks that we fixed beforehand. Its measurements are mostly of small molecules, and its desorptions mostly of weakly bound ones, near 200 K. The 55 free-energy barriers to desorption from metals were 22% off, mostly too high, which passes, but is no better than guessing one value for all (rev-vdW-DF2 was 30% off, mostly too low, and misses). Without Au and Ag r²SCAN+rVV10's error is 32%, which would miss. The 31 on bare oxides and graphite were 18% off, which passes (rev-vdW-DF2 was 29% off, and misses). The 20 prefactors of desorption were 1.5 decades off, mostly too high, which only just passes, but is no better than guessing one value for all. The 16 free-energy barriers to a first reaction on metals were 26% off, mostly too low, which misses (rev-vdW-DF2 was 26% off, mostly too low, and misses). The 14 free-energy barriers to a layer's decomposition on metals were 51% off, mostly too high, which misses, and is no better than guessing one value for all (rev-vdW-DF2 was 50% off, and misses). The worst was four times too high, in a perfect layer that left its fragments no free site, and 3 more layers gave no value. The 10 chances that a precursor reacts at a collision were 4.2 decades off, too high in 8, which misses, and is no better than guessing one value for all (rev-vdW-DF2 was 4.0 decades off, too high in 8, and misses). About half of those references are our estimates from the dose that saturates a face, whereas the calculation is for its best site. The 12 chances that H₂ or CH₄ reacts at a collision with a metal were 1.6 decades off, too high in 12, which passes (rev-vdW-DF2 was 1.0 decades off, too high in 10, and passes). The 43 full layers' densities were 27% off, which misses. On metals the outcome was right for 42 of 43 molecules that react on heating, and 18 of 27 that leave whole, which misses. Another 5 of its slowest cases hadn't ended. No rate was checked for a precursor of Mo, Ru or Hf, on a native oxide, or for any precursor on a layer. The SiO₂ slab isn't in its lowest form. The values here count from the slab as it was prepared, unless they say otherwise.", "definitions": "Energies are electronic ones, in eV, with no zero-point term. A binding energy, a top and a reaction energy count from the surface and the molecule apart, and are negative where they lie lower. A reaction's top is its highest saddle, or what stands in for one, and its products may lie higher still. Its barrier is that top above the whole molecule's bound state, as it's given. No barrier was searched between that state and the gas or a path's start, so the desorption barrier is taken as the binding's size. A reaction's values are those of the site where its path was followed, and its product may lie lower at another. A table of the fastest reaction's rates takes each method's own fastest at each temperature. But on a layer each reaction's way in from the gas was followed too, and gives the top where it's the harder step. A layer's loss counts from the intact layer, with any co-reactant apart. It's that of one of the better-held molecules, so a weaker one may go sooner, and the last ones later. A method that has no value for it is given r²SCAN+rVV10's in the fates. Those and the uptakes are a freshly dosed layer's, before any co-reactant. A star marks what is bound to the surface, and ·H a molecule or ligand that has taken up a hydrogen.", "rates": {"about": "Rates are by transition-state theory, from each named method's energies on r²SCAN+rVV10's structures, with a value for each temperature. The spread is the range of the methods' logarithms. rev-vdW-DF2 and optB88-vdW are close kin, so their agreement shows little. Gases are ideal, with their translation, rigid rotation, symmetry number and spin. Calculated vibrations are r²SCAN+rVV10's harmonic ones, of the whole molecule and of the surface's light atoms that it engages. A small imaginary one counts as real, and any under 50 cm⁻¹ is raised to that. Vibrations from the clean face are r²SCAN+rVV10's harmonic ones for the same sort of state without the inhibitor, so they leave out any entropy that crowding takes. Estimated vibrations come from a rule of ours, which turns a gas's rigid motions into soft vibrations and is fitted to calculated ones, so their prefactors are only typical ones. On 919 calculated states, most of them outside that fit, it misses the free energy's thermal part by 12% on average (about 13-fold in a rate at 280 °C), and by far more with bulky ligands, so it's shifted to match a like calculated state where there is one. Every site is taken to cover 0.2 nm², to match the calculated one, to ignore its neighbours and to trap each molecule that strikes it while it's empty. Desorption follows from that by detailed balance. “At once” marks a constant over kT/h, about 10¹³ s⁻¹, where this theory fails and no spread is given. A reaction's rate is how fast an unreacted site is converted for good, if that were its only reaction. A product can fall back until its by-product leaves, or until a further step uses it up, which is assumed to take a second. Only the time that a site spends unreacted is counted, so a rate can exceed that step's. A layer's group that leaves as a molecule counts as lost only once it's in the gas. An H atom that splits off an arriving molecule on a metal is assumed not to return. The rate includes the wait for a molecule, so it can't exceed the collisions, and methods that all reach that limit may still differ on the barrier. Tunnelling, other conformers and a weakly bound molecule's free gliding are left out, so the spread isn't the whole error. These are single steps on an ideal face, and not rates of growth.", "celsius": [250, 400, 550], "pressures_Pa": {"precursor": 10, "inhibitor": 100, "co-reactant": 100}}, "surfaces": {"TiN(100)": {"is": "bare TiN(100)", "work_function_eV": {"r²SCAN+rVV10": 2.79}}, "SiO₂": {"is": "amorphous SiO₂ with 4.1 OH per nm²", "note": "This is one patch of 1.5 nm² of one glass, whose sites differ from each other and from other patches'. It has strained small rings, and hollows about 5 Å deep.", "slab's_band_edges_from_the_vacuum_eV": {"r²SCAN+rVV10": {"highest_filled": -8.15, "lowest_empty": -1.93}, "HSE06-D3(BJ)": {"highest_filled": -9.09, "lowest_empty": -1.75}}}}, "precursor_on_the_clean_surfaces": {"TiN(100)": {"cell": "1.16 nm², 104 atoms before the gas, 3×3 k-points and 570 eV", "whole_molecule": {"held_by": "1 bond between its O and the face's Ti, 3 bonds between its F and the face's Ti and 1 bond between its Mo and the face's N", "shortest_distances_Å": {"its O to the face's Ti": 1.79, "its F to the face's Ti": 1.99, "its Mo to the face's N": 2.11}, "its_most_stretched_bond": "Mo–O, by 18%", "bader_charge_of_the_bound_molecule_e": -1.66, "binding_energy_eV": {"r²SCAN+rVV10": -5.26, "rev-vdW-DF2": -4.16, "optB88-vdW": -4.47, "spread": "1.10 eV (21%)"}, "vibrations": "calculated", "desorption": {"log10_prefactor_per_second_at_400_C": 17.7, "log10_rate_constant_per_second": {"r²SCAN+rVV10": [-31.9, -20.8, -13.8], "rev-vdW-DF2": [-21.3, -12.6, -7.1], "optB88-vdW": [-24.3, -14.9, -9.0], "spread": [10.6, 8.2, 6.7]}}}, "fastest_reaction_by_r²SCAN+rVV10_at_400_C": {"equation": "MoOF₄ → MoOF₃* + F*", "doubts": ["Some of these results are doubtful; see the notes after them."], "sort": "scission of its Mo–F bond", "lengths_at_its_top_Å": {"Mo–F, parting": 2.92}, "bader_charge_of_the_gas's_atoms_at_its_end_e": -2.04, "reaction_energy_eV": {"r²SCAN+rVV10": -5.47, "rev-vdW-DF2": -4.56, "optB88-vdW": -4.87, "spread": "0.91 eV (17%)"}, "vibrations": "calculated", "log10_prefactor_per_second_at_400_C": 12.5, "notes_on_the_results": {"doubts": ["By r²SCAN+rVV10 at 400 °C its product mostly falls back, so its rate rests on the assumed further step, and would be higher if that is quicker."]}}, "other_reactions": [{"equation": "MoOF₄ → MoF₄* + O*", "r²SCAN+rVV10": {"reaction_energy_eV": -4.52}, "notes_on_the_results": {"doubts": ["At 400 °C its product mostly falls back."]}}]}, "SiO₂": {"cell": "1.45 nm², 101 atoms before the gas, 1×1 k-points and 570 eV", "whole_molecule": {"held_by": "1 bond between its Mo and the face's O and 1 hydrogen bond between its F and the face's H", "shortest_distances_Å": {"its Mo to the face's O": 2.35, "its F to the face's H": 1.87}, "its_most_stretched_bond": "Mo–F, by 3%", "bader_charge_of_the_bound_molecule_e": -0.07, "binding_energy_eV": {"r²SCAN+rVV10": -1.06, "rev-vdW-DF2": -0.86, "optB88-vdW": -0.98, "HSE06-D3(BJ)": -0.99, "ωB97M-V": -1.02, "spread": "0.20 eV (19%)"}, "vibrations": "calculated", "desorption": {"log10_prefactor_per_second_at_400_C": 17.1, "log10_rate_constant_per_second": {"r²SCAN+rVV10": [8.1, 10.2, 11.4], "rev-vdW-DF2": [10.1, 11.7, 12.7], "optB88-vdW": [8.9, 10.7, 11.9], "HSE06-D3(BJ)": [8.8, 10.7, 11.8], "ωB97M-V": [8.5, 10.4, 11.6], "spread": [2.0, 1.5, 1.3]}}}, "fastest_reaction_by_r²SCAN+rVV10_at_400_C": {"equation": "O–H* + MoOF₄ → O–MoOF₃* + HF", "sort": "exchange of its F with the face's O–H", "lengths_at_its_top_Å": {"O–H, parting": 1.03, "H–F, forming": 1.41, "Mo–O, forming": 2.06}, "reaction_energy_with_the_by_product_in_the_gas_eV": {"r²SCAN+rVV10": -0.51, "rev-vdW-DF2": -0.34, "optB88-vdW": -0.46, "HSE06-D3(BJ)": -0.55, "ωB97M-V": -0.55, "spread": "0.21 eV (41%)"}, "desorption_barrier_of_the_by_product_eV": {"r²SCAN+rVV10": 0.29, "rev-vdW-DF2": 0.25, "optB88-vdW": 0.25, "HSE06-D3(BJ)": 0.2, "ωB97M-V": 0.18, "spread": "0.11 eV (38%)"}, "vibrations": "calculated", "log10_prefactor_per_second_at_400_C": 12.5}, "other_reactions": [{"equation": "O–H* + MoOF₄ → O–MoF₄(OH)*", "r²SCAN+rVV10": {"reaction_energy_eV": -0.4}, "notes_on_the_results": {"doubts": ["At 400 °C its product mostly falls back."]}}, {"equation": "MoOF₄ → MoOF₃* + F*, opening one of the face's Si–O bonds", "r²SCAN+rVV10": {"reaction_energy_eV": -1.48}, "notes_on_the_results": {"doubts": ["At 400 °C its product mostly falls back."]}}]}}, "inhibitor_on_the_clean_surfaces": {"TiN(100)": {"cell": "1.16 nm², 104 atoms before the gas, 3×3 k-points and 510 eV", "whole_molecule": {"held_by": "1 bond between its N and the face's Ti", "shortest_distances_Å": {"its N to the face's Ti": 2.53}, "its_most_stretched_bond": "Si–N, by 3%", "bader_charge_of_the_bound_molecule_e": -0.07, "binding_energy_eV": {"r²SCAN+rVV10": -1.21, "rev-vdW-DF2": -0.98, "optB88-vdW": -1.16, "spread": "0.23 eV (19%)"}, "vibrations": "calculated", "desorption": {"log10_prefactor_per_second_at_400_C": 19.1, "log10_rate_constant_per_second": {"r²SCAN+rVV10": [8.7, 11.0, 12.5], "rev-vdW-DF2": [10.9, 12.7, "at once"], "optB88-vdW": [9.2, 11.4, 12.8], "spread": [2.2, 1.7, null]}}}, "fastest_reaction_by_r²SCAN+rVV10_at_400_C": {"equation": "SiMe₃(NMe₂) → C₅H₁₄NSi* + H*, by C–H scission, on the face's metal atoms", "doubts": ["Some of these results are doubtful; see the notes after them."], "sort": "scission of one of its C–H bonds on the face's metal atoms", "lengths_at_its_top_Å": {"C–H, parting": 1.67}, "barrier_eV": {"r²SCAN+rVV10": 1.55, "rev-vdW-DF2": 1.55, "optB88-vdW": 1.56, "spread": "0.01 eV (1%)"}, "top_eV": {"r²SCAN+rVV10": 0.33, "rev-vdW-DF2": 0.57, "optB88-vdW": 0.41, "spread": "0.24 eV (73%)"}, "vibrations": "calculated", "log10_prefactor_per_second_at_400_C": 12.4, "notes_on_the_results": {"doubts": ["By r²SCAN+rVV10 at 400 °C its H could return within a second, so its rate holds only if that H is carried off."]}}, "log10_rate_of_the_fastest_reaction_per_site_per_second": {"r²SCAN+rVV10": [-4.5, -3.9, -3.4], "rev-vdW-DF2": [-6.7, -5.6, -4.9], "optB88-vdW": [-5.1, -4.4, -3.9], "spread": [2.2, 1.7, 1.5]}, "other_reactions": [{"equation": "SiMe₃(NMe₂) → C₅H₁₄NSi* + H*, by C–H scission, with the H going to the face's N", "r²SCAN+rVV10": {"top_eV": -0.11}, "notes_on_the_results": {"doubts": ["At 400 °C its product mostly falls back."]}}, {"equation": "SiMe₃(NMe₂) → SiMe₃* + NMe₂*", "r²SCAN+rVV10": {"top_eV": 0.04}, "notes_on_the_results": {"doubts": ["At 400 °C its product mostly falls back."]}}]}, "SiO₂": {"cell": "1.45 nm², 101 atoms before the gas, 1×1 k-points and 540 eV", "whole_molecule": {"held_by": "1 hydrogen bond between its N and the face's H", "shortest_distances_Å": {"its N to the face's H": 1.61}, "its_most_stretched_bond": "Si–N, by 3%", "bader_charge_of_the_bound_molecule_e": 0.12, "binding_energy_eV": {"r²SCAN+rVV10": -1.08, "rev-vdW-DF2": -1.06, "optB88-vdW": -1.3, "HSE06-D3(BJ)": -1.18, "ωB97M-V": -1.06, "spread": "0.24 eV (22%)"}, "vibrations": "calculated", "desorption": {"log10_prefactor_per_second_at_400_C": 18.2, "log10_rate_constant_per_second": {"r²SCAN+rVV10": [8.8, 10.9, 12.2], "rev-vdW-DF2": [9.0, 11.1, 12.4], "optB88-vdW": [6.7, 9.3, 10.9], "HSE06-D3(BJ)": [7.9, 10.2, 11.7], "ωB97M-V": [9.1, 11.1, 12.4], "spread": [2.4, 1.8, 1.5]}}}, "fastest_reaction_by_r²SCAN+rVV10_at_400_C": {"equation": "O–H* + SiMe₃(NMe₂) → O–SiMe₃* + HNMe₂", "doubts": ["Some of these results are doubtful; see the notes after them."], "sort": "exchange of its NMe₂ with the face's O–H", "lengths_at_its_top_Å": {"O–H, parting": 2.16, "H–N, forming": 1.02, "Si–O, forming": 1.93}, "barrier_eV": {"r²SCAN+rVV10": 0.45, "rev-vdW-DF2": 0.48, "optB88-vdW": 0.43, "HSE06-D3(BJ)": 0.54, "ωB97M-V": 0.38, "spread": "0.16 eV (36%)"}, "top_eV": {"r²SCAN+rVV10": -0.64, "optB88-vdW": -0.87, "HSE06-D3(BJ)": -0.64, "ωB97M-V": -0.68}, "reaction_energy_with_the_by_product_in_the_gas_eV": {"r²SCAN+rVV10": -0.99, "rev-vdW-DF2": -0.92, "optB88-vdW": -1.02, "HSE06-D3(BJ)": -1.01, "ωB97M-V": -1.0, "spread": "0.10 eV (10%)"}, "desorption_barrier_of_the_by_product_eV": {"r²SCAN+rVV10": 0.51, "optB88-vdW": 0.66, "HSE06-D3(BJ)": 0.54, "ωB97M-V": 0.54}, "vibrations": "calculated", "log10_prefactor_per_second_at_400_C": 12.1, "notes_on_the_results": {"doubts": ["An approximate top stands in for its transition state, so its rate is rough.", "Its top is a saddle that a separate search of ours found, and wasn't converged again here."]}}, "log10_rate_of_the_fastest_reaction_per_site_per_second": {"r²SCAN+rVV10": [3.3, 2.4, 1.7], "rev-vdW-DF2": [2.8, 2.0, 1.4], "optB88-vdW": [5.1, 4.1, 3.2], "HSE06-D3(BJ)": [3.3, 2.3, 1.7], "ωB97M-V": [2.6, 2.0]}}}, "inhibitor_layers": {"TiN(100)": {"form": "a layer of SiC₅H₁₄N from SiMe₃(NMe₂), held by C–Ti and N–Ti bonds (SiMe₃(NMe₂) → SiC₅H₁₄N* + ½ H₂)", "doubts": ["Some of these results are doubtful; see the notes after them."], "molecules_in_the_cell": 4, "molecules_per_nm2": 2.2, "height_Å": 5.5, "bonds_to_the_face": {"C–Ti": {"for_each_molecule": 1.0, "mean_Å": 2.22}, "N–Ti": {"for_each_molecule": 1.0, "mean_Å": 2.41}}, "share_of_the_face_hidden_from_above": 0.92, "widest_opening_from_above_Å": 1.5, "widest_opening_with_one_missing_Å": 5.3, "energy_of_adding_the_first_eV": {"r²SCAN+rVV10": -0.99, "rev-vdW-DF2": -0.67, "optB88-vdW": -0.88, "spread": "0.32 eV (32%)"}, "notes_on_the_results": {"doubts": ["By r²SCAN+rVV10 this form wouldn't be taken up in 100 s at 100 Pa and then stay for a second, between 100 and 300 °C, so the layer may not form.", "The program warned of the cell with 1 molecule (density in vacuum).", "The program warned of the cell with 2 molecules (density in vacuum).", "The program warned of the cell with 3 molecules (density in vacuum).", "The program warned of the cell with 4 molecules (density in vacuum).", "The program warned of the cell with 5 molecules (density in vacuum).", "The program warned of the layer with a hole (density in vacuum)."]}}, "SiO₂": {"form": "a layer of SiC₃H₉ from SiMe₃(NMe₂), held by Si–O bonds, in place of some of the face's H (SiMe₃(NMe₂) + H* → SiC₃H₉* + C₂H₇N)", "molecules_in_the_cell": 4, "molecules_per_nm2": 2.8, "height_Å": 3.1, "bonds_to_the_face": {"Si–O": {"for_each_molecule": 1.0, "mean_Å": 1.67}}, "share_of_the_face_hidden_from_above": 0.79, "widest_opening_from_above_Å": 3.2, "widest_opening_with_one_missing_Å": 5.1, "face's_protons_left_in_the_cell": {"O–H": 2}, "energy_of_adding_the_first_eV": {"r²SCAN+rVV10": -1.06, "rev-vdW-DF2": -0.97, "optB88-vdW": -1.11, "HSE06-D3(BJ)": -1.12, "ωB97M-V": -1.06, "spread": "0.15 eV (14%)"}, "loss_by_heat": {"equation": "C₃H₉OSi* + H* → C₃H₁₀OSi", "doubts": ["Some of these results are doubtful; see the notes after them."], "top_eV": {"r²SCAN+rVV10": 1.49, "rev-vdW-DF2": 1.39, "optB88-vdW": 1.46, "HSE06-D3(BJ)": 1.59, "ωB97M-V": 1.52, "spread": "0.20 eV (13%)"}, "reaction_energy_with_the_by_product_in_the_gas_eV": {"r²SCAN+rVV10": 2.16, "rev-vdW-DF2": 1.95, "optB88-vdW": 2.21, "HSE06-D3(BJ)": 2.31, "ωB97M-V": 2.17, "spread": "0.36 eV (17%)"}, "vibrations": "calculated and estimated", "log10_rate_per_molecule_per_second": {"r²SCAN+rVV10": [-1.4, 2.0, 4.1], "rev-vdW-DF2": [-0.4, 2.7, 4.7], "optB88-vdW": [-1.5, 2.2, 4.3], "HSE06-D3(BJ)": [-2.5, 1.3, 3.5], "ωB97M-V": [-1.7, 1.8, 3.9], "spread": [2.1, 1.4, 1.2]}, "notes_on_the_results": {"doubts": ["Its top has no imaginary vibration among the atoms that were moved, so it's very flat, or needs more of the face to move.", "A path with a saddle 0.28 eV lower was passed over, for its poorer product or its other stages.", "The step C₃H₉OSi* + H* → C₃H₁₀OSi uses up a cell's 2 remaining acidic H, so by itself it can take at most 2 of its 4 molecules, and only thins the layer.", "The layer is crowded, in that its weakest molecule gains 0.4 eV less than a lone one in r²SCAN+rVV10. Any one molecule's loss can relieve that, so a fast loss may only thin the layer."]}}, "loss_by_H₂": {"equation": "C₃H₉Si* + H₂ → C₃H₁₀Si + H*", "doubts": ["Some of these results are doubtful; see the notes after them."], "top_eV": {"r²SCAN+rVV10": 2.46, "rev-vdW-DF2": 2.38, "optB88-vdW": 2.44, "HSE06-D3(BJ)": 2.45, "ωB97M-V": 2.59, "spread": "0.21 eV (9%)"}, "reaction_energy_with_the_by_product_in_the_gas_eV": {"rev-vdW-DF2": 1.13, "optB88-vdW": 1.4, "HSE06-D3(BJ)": 1.21, "ωB97M-V": 1.29}, "vibrations": "calculated", "log10_rate_per_molecule_per_second": {"rev-vdW-DF2": [-19.4, -14.2, -10.9], "optB88-vdW": [-20.0, -14.7, -11.3], "HSE06-D3(BJ)": [-14.7, -11.3], "ωB97M-V": [-21.4, -15.8, -12.2]}, "notes_on_the_results": {"doubts": ["The layer is crowded, in that its weakest molecule gains 0.4 eV less than a lone one in r²SCAN+rVV10. Any one molecule's loss can relieve that, so a fast loss may only thin the layer."]}}}}, "precursor_on_a_full_layer": {"TiN(100)": "It wasn't calculated, since this layer isn't shown to stay at any of these temperatures, by any of the methods.", "SiO₂": {"note": "These take the layer as given, though r²SCAN+rVV10 doesn't show it to stay at 400 or 550 °C.", "cell": "1.45 nm², with 149 atoms in the slab and its layer, 1×1 k-points and a cutoff of 570 eV", "doubts": ["Some of these results are doubtful; see the notes after them."], "not_searched": ["The clean face's reaction O–H* + MoOF₄ → O–MoF₄(OH)* wasn't searched here."], "whole_molecule": {"held_by": "no bond or hydrogen bond, going by distances", "shortest_distances_Å": {"its Mo to an inhibitor's C": 3.11}, "height_of_its_Mo_above_the_undisturbed_layer's_highest_heavy_atom_Å": 0.6, "bader_charge_of_the_bound_molecule_e": -0.06, "binding_energy_eV": {"r²SCAN+rVV10": -0.51, "rev-vdW-DF2": -0.4, "optB88-vdW": -0.58, "HSE06-D3(BJ)": -0.54, "ωB97M-V": -0.49, "spread": "0.18 eV (35%)"}, "vibrations": "estimated", "desorption": {"log10_rate_constant_per_second": {"r²SCAN+rVV10": [12.4, "at once", "at once"], "rev-vdW-DF2": ["at once", "at once", "at once"], "optB88-vdW": [11.7, 12.7, "at once"], "HSE06-D3(BJ)": [12.1, 13.0, "at once"], "ωB97M-V": [12.5, "at once", "at once"]}}}, "log10_rate_of_the_fastest_reaction_per_site_per_second": {"r²SCAN+rVV10": [-7.0, -5.6, -4.7], "rev-vdW-DF2": [-9.7, -7.7, -6.4], "optB88-vdW": [-7.3, -5.9, -4.9], "HSE06-D3(BJ)": [-8.5, -6.8, -5.7], "ωB97M-V": [-6.7, -5.4, -4.5], "spread": [3.0, 2.3, 1.9]}, "other_reactions": [{"equation": "O–H* + MoOF₄ → O–MoOF₃* + HF", "doubts": ["Its by-product was started where a simple model of dispersion holds it well, so it may bind more strongly elsewhere on the surface.", "Some of these results are doubtful; see the notes after them."], "r²SCAN+rVV10": {"top_eV": 0.86, "reaction_energy_with_the_by_product_in_the_gas_eV": 0.2}, "notes_on_the_results": {"doubts": ["Its saddle wasn't followed down to the reactants and the products."]}}, {"equation": "MoOF₄ → MoOF₃* + F*", "doubts": ["Some of these results are doubtful; see the notes after them."], "r²SCAN+rVV10": {"top_eV": 0.43, "reaction_energy_eV": -0.66}, "notes_on_the_results": {"doubts": ["At 400 °C its product mostly falls back.", "Its saddle wasn't followed down to the reactants and the products.", "Its product is a neutral MoHO₂F₃ with no bond to the face or the layer, which could desorb. That wasn't calculated, so its rate isn't that of anything's staying, and leaves out any escape before that product falls back."]}}], "notes_on_the_results": {"doubts": ["D3's coefficients for Mo switch near these structures, by a step of about 0.09 eV for each such atom, so HSE06-D3(BJ)'s values are less sure."]}}}, "precursor_on_a_layer_with_one_molecule_missing": {"TiN(100)": "It wasn't calculated, since this layer isn't shown to stay at any of these temperatures, by any of the methods.", "SiO₂": {"note": "These take the layer as given, though r²SCAN+rVV10 doesn't show it to stay at 400 or 550 °C.", "cell": "1.45 nm², with 137 atoms in the slab and its layer, 1×1 k-points and a cutoff of 570 eV", "not_searched": ["The clean face's reaction O–H* + MoOF₄ → O–MoF₄(OH)* wasn't searched here."], "whole_molecule": {"held_by": "bonding of its Mo to the face's O", "shortest_distances_Å": {"its Mo to the face's O": 2.41}, "height_of_its_Mo_above_the_undisturbed_layer's_highest_heavy_atom_Å": -0.1, "bader_charge_of_the_bound_molecule_e": -0.08, "binding_energy_eV": {"r²SCAN+rVV10": -0.84, "rev-vdW-DF2": -0.63, "optB88-vdW": -0.82, "HSE06-D3(BJ)": -0.79, "ωB97M-V": -0.82, "spread": "0.21 eV (25%)"}, "vibrations": "estimated", "desorption": {"log10_prefactor_per_second_at_400_C": 17.1, "log10_rate_constant_per_second": {"r²SCAN+rVV10": [9.3, 11.0, 12.1], "rev-vdW-DF2": [11.3, 12.6, "at once"], "optB88-vdW": [9.5, 11.2, 12.3], "HSE06-D3(BJ)": [9.8, 11.4, 12.4], "ωB97M-V": [9.4, 11.2, 12.2], "spread": [2.0, 1.6, null]}}}, "fastest_reaction_by_r²SCAN+rVV10_at_400_C": {"equation": "O–H* + MoOF₄ → O–MoOF₃* + HF", "sort": "exchange of its F with the face's O–H", "lengths_at_its_top_Å": {"O–H, parting": 1.19, "H–F, forming": 1.2, "Mo–O, forming": 2.06}, "barrier_eV": {"r²SCAN+rVV10": 1.0, "rev-vdW-DF2": 0.95, "optB88-vdW": 0.98, "HSE06-D3(BJ)": 1.01, "ωB97M-V": 1.07, "spread": "0.12 eV (12%)"}, "top_eV": {"r²SCAN+rVV10": 0.16, "rev-vdW-DF2": 0.32, "optB88-vdW": 0.16, "HSE06-D3(BJ)": 0.22, "ωB97M-V": 0.25, "spread": "0.16 eV (100%)"}, "reaction_energy_with_the_by_product_in_the_gas_eV": {"r²SCAN+rVV10": 0.15, "rev-vdW-DF2": 0.23, "optB88-vdW": 0.09, "HSE06-D3(BJ)": 0.01, "ωB97M-V": 0.11, "spread": "0.22 eV (147%)"}, "desorption_barrier_of_the_by_product_eV": {"r²SCAN+rVV10": 0.78, "rev-vdW-DF2": 0.61, "optB88-vdW": 0.66, "HSE06-D3(BJ)": 0.58, "ωB97M-V": 0.68, "spread": "0.20 eV (26%)"}, "vibrations": "calculated and from the clean face and estimated", "log10_prefactor_per_second_at_400_C": 13.2}, "log10_rate_of_the_fastest_reaction_per_site_per_second": {"r²SCAN+rVV10": [-1.5, -1.2, -0.9], "rev-vdW-DF2": [-3.0, -2.3, -1.9], "optB88-vdW": [-1.5, -0.9], "HSE06-D3(BJ)": [-2.1, -1.6, -1.3], "ωB97M-V": [-2.4, -1.8, -1.5]}, "other_reactions": [{"equation": "MoOF₄ → MoOF₃* + F*", "doubts": ["Some of these results are doubtful; see the notes after them."], "r²SCAN+rVV10": {"top_eV": 0.04, "reaction_energy_eV": -0.8}, "notes_on_the_results": {"doubts": ["At 400 °C its product mostly falls back.", "Its saddle is so flat that the precursor's and the reacting atoms' vibrations show no unstable mode, so it may be only a shoulder."]}}, {"equation": "O–[C₃H₉Si]* + MoOF₄ → O–MoOF₃* + [C₃H₉Si]F, where the inhibitor's group is in square brackets", "r²SCAN+rVV10": {"top_eV": 0.71, "reaction_energy_with_the_by_product_in_the_gas_eV": -0.51}}]}}, "comparison": {"about": "These are calculated steps on ideal slabs, and no forecast of whether or where a film grows, even where the methods agree. A rule that we built on such steps called 22 of 50 published cases of selective deposition rightly (44%), where always saying “no selectivity” gets 25. What follows comes from the same states as the rates above. The precursor's uptake is how often an empty site gains it for at least a second. Where the bound molecule stays that long, every collision is assumed to count, less any that a calculated saddle before that state turns back. Otherwise it's the collisions times the chance of its likeliest reaction that leaves its central atom there. It has a range where a product can fall back or carry that atom off, or where the whole molecule, if it ignored its neighbours, would fill most sites but leaves within a second, as the further step that uses that state up takes a second or no time. Where r²SCAN+rVV10 has a by-product leave within that second, its calculated exit is the further step, and gives no range. By our own criterion the inhibitor stays where a lone molecule takes the layer's form within 100 s at 100 Pa, and then can't return to the gas within a second. A form that loses an H to a metal, or an acidic one to a bare metallic nitride's N or a metal's adsorbed O (whose hop to the metal is assumed), stays instead unless it's over 0.2 eV uphill in free energy, with that H adsorbed or gone as H₂ at 0.1 Pa, and always where we lack the H's energy. The layer is then taken to be complete, unless heat removes one of its molecules, or takes one over the top of a scission on a metal (other than a β hydrogen's), within a second, which may only thin it, and the precursor then has no rate. Nor has it where a form that wouldn't last crosses such a top, or loses one of two fragments other than H, sooner than it returns to the gas. Otherwise, where no form stays the surface is taken to be clean, though a few molecules may still break there, and where only another form does, whose layer wasn't calculated, the precursor has no rate. A layer is full by our own cut-off on what a further molecule gains, and a missing molecule's site is as it was before the inhibitor came. Further bonds, cross-links and reactions of a molecule's leftover ligands are left out, and only a few sorts of loss were searched. A form that has given off a by-product is assumed not to return, though on a hydroxylated oxide it might, by taking a neighbouring OH's proton.", "the_inhibitor's_fate": {"TiN(100)": {"r²SCAN+rVV10": ["reacts too slowly to stay", "reacts too slowly to stay", "reacts too slowly to stay"], "rev-vdW-DF2": ["reacts too slowly to stay", "doesn't stay", "doesn't stay"], "optB88-vdW": ["reacts too slowly to stay", "reacts too slowly to stay", "doesn't stay"]}, "SiO₂": {"r²SCAN+rVV10": ["stays", "is thinned by heat", "is thinned by heat"], "rev-vdW-DF2": ["stays", "is thinned by heat", "is thinned by heat"], "optB88-vdW": ["stays", "is thinned by heat", "is thinned by heat"], "HSE06-D3(BJ)": ["stays", "is thinned by heat", "is thinned by heat"], "ωB97M-V": ["stays", "is thinned by heat", "is thinned by heat"]}}, "log10_of_the_precursor's_uptake_on_TiN(100)_over_that_on_SiO₂": {"without the inhibitor": {"r²SCAN+rVV10": [0.0], "rev-vdW-DF2": [0.7, 1.5, 2.1], "optB88-vdW": [0.1, 0.8, 1.5]}}, "at_400_C": {"the inhibitor": "By r²SCAN+rVV10, on TiN(100) the inhibitor reacts too slowly to stay, and on SiO₂ it is thinned by heat. On TiN(100) the inhibitor would react in about 10^3.9 s, so a longer dose or a slightly lower barrier would leave some of it. On SiO₂ the inhibitor's own barrier is rough, as its top is no saddle. On SiO₂ heat removes a better-held molecule of the layer in very roughly 10^-2 s (C₃H₉OSi* + H* → C₃H₁₀OSi, +2.2 eV), but that uses up the acidic H, and so only thins it. What that leaves can differ from the calculated gap.", "without the inhibitor": "By r²SCAN+rVV10, on TiN(100) the precursor binds by 5.3 eV and stays, and is assumed to be taken up at every collision, which is an upper limit, as any barrier on its way in is left out. On SiO₂ the precursor is taken up by reacting (O–H* + MoOF₄ → O–MoOF₃* + HF), at about 10^4 s⁻¹. Its calculated uptake is within tenfold on the two by r²SCAN+rVV10 and optB88-vdW, but at least tenfold faster on TiN(100) by rev-vdW-DF2. It's over 1 s⁻¹ on both by all 3 methods."}}}